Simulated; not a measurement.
{"series": "surface segregation, as the face changes (dopant: P; its sublattice: anion sites; crystal: InAs; cover: none)", "what_changes": "the face", "about": "These values are gathered from the members' own records, and the series may have further members that aren't given here. A pair of members is compared in the methods that have both. The methods disagree on it if two put it in opposite orders, each by more than any stated margin, and it's otherwise too close to tell if one is within that margin. Signs are counted likewise. A percentage is null where the mean size is within the margin. Agreement between methods doesn't show that they're right.", "quantities": [{"quantity": "the segregation energy from a deep layer to the lowest site in the outermost layer of the atoms that it replaces, with any cover left in place, in eV", "methods_and_checks": ["Plane-wave PAW DFT on slabs in the DFT code, with no zero-point terms. The structures were relaxed with r²SCAN+rVV10, and any other method is a single point on those. This sort of step missed our check against measurements. Against 6 measured segregation enthalpies on Si(001) and Ge(001), r²SCAN+rVV10 was off by 0.29 eV on average (53% of their mean size), and too low in 4. On the same structures the error was 0.30 eV (53%) in HSE06-D3(BJ), 0.26 eV (47%) in rev-vdW-DF2, 0.28 eV (51%) in RPBE. Of 9 differences over 0.3 eV between those cases, r²SCAN+rVV10 had the right sign in 8, and was off by 0.39 eV (72%) on average. The references are all one laboratory's, from growth that may not have reached equilibrium, and no compound was checked. RPBE has no dispersion term, so can put a state that dispersion binds, as it does a large adsorbed molecule, far too high. The methods' agreement is therefore also counted without it. "], "members": [{"member": "(001)-β2(2×4)", "r²SCAN+rVV10": 0.19, "HSE06-D3(BJ)": 0.18, "rev-vdW-DF2": 0.21, "RPBE": 0.22}, {"member": "(110)", "r²SCAN+rVV10": 0.18, "HSE06-D3(BJ)": 0.16, "rev-vdW-DF2": 0.21, "RPBE": 0.21, "ωB97M-V": 0.17}, {"member": "(111)B-2×2", "r²SCAN+rVV10": 0.14, "HSE06-D3(BJ)": 0.11, "rev-vdW-DF2": 0.17, "RPBE": 0.2, "ωB97M-V": 0.12}], "agreement": {"margin": 0.03, "all methods but RPBE": {"on_each_member's_sign": {"agree": 3, "disagree": 0}, "on_each_pair's_order": {"agree": 2, "disagree": 0, "too_close_to_tell": 1}}, "all methods": {"on_each_member's_sign": {"agree": 3, "disagree": 0}, "on_each_pair's_order": {"agree": 0, "disagree": 0, "too_close_to_tell": 3}}, "HSE06-D3(BJ) against r²SCAN+rVV10": {"on_each_member's_sign": {"agree": 3, "disagree": 0}, "on_each_pair's_order": {"agree": 2, "disagree": 0, "too_close_to_tell": 1}, "mean_difference": -0.02, "mean_absolute_difference_as_percent_of_the_mean_size": 11.8, "mean_absolute_difference_in_changes_between_members_as_percent_of_their_mean_size": 40.0}, "rev-vdW-DF2 against r²SCAN+rVV10": {"on_each_member's_sign": {"agree": 3, "disagree": 0}, "on_each_pair's_order": {"agree": 2, "disagree": 0, "too_close_to_tell": 1}, "mean_difference": 0.0267, "mean_absolute_difference_as_percent_of_the_mean_size": 15.7, "mean_absolute_difference_in_changes_between_members_as_percent_of_their_mean_size": 20.0}, "ωB97M-V against r²SCAN+rVV10": {"on_each_member's_sign": {"agree": 2, "disagree": 0}, "on_each_pair's_order": {"agree": 1, "disagree": 0}, "mean_difference": -0.015, "mean_absolute_difference_as_percent_of_the_mean_size": 9.4, "mean_absolute_difference_in_changes_between_members_as_percent_of_their_mean_size": 25.0}, "RPBE against r²SCAN+rVV10": {"on_each_member's_sign": {"agree": 3, "disagree": 0}, "on_each_pair's_order": {"agree": 0, "disagree": 0, "too_close_to_tell": 3}, "mean_difference": 0.04, "mean_absolute_difference_as_percent_of_the_mean_size": 23.5, "mean_absolute_difference_in_changes_between_members_as_percent_of_their_mean_size": 60.0}}}, {"quantity": "the segregation energy from a deep layer to the lowest site in the second outermost layer of the atoms that it replaces, with any cover left in place, in eV", "methods_and_checks": ["Plane-wave PAW DFT on slabs in the DFT code, with no zero-point terms. The structures were relaxed with r²SCAN+rVV10, and any other method is a single point on those. This sort of step missed our check against measurements. Against 6 measured segregation enthalpies on Si(001) and Ge(001), r²SCAN+rVV10 was off by 0.29 eV on average (53% of their mean size), and too low in 4. On the same structures the error was 0.30 eV (53%) in HSE06-D3(BJ), 0.26 eV (47%) in rev-vdW-DF2, 0.28 eV (51%) in RPBE. Of 9 differences over 0.3 eV between those cases, r²SCAN+rVV10 had the right sign in 8, and was off by 0.39 eV (72%) on average. The references are all one laboratory's, from growth that may not have reached equilibrium, and no compound was checked. RPBE has no dispersion term, so can put a state that dispersion binds, as it does a large adsorbed molecule, far too high. The methods' agreement is therefore also counted without it. "], "members": [{"member": "(001)-β2(2×4)", "r²SCAN+rVV10": -0.07, "HSE06-D3(BJ)": -0.08, "rev-vdW-DF2": -0.07, "RPBE": -0.06}, {"member": "(110)", "r²SCAN+rVV10": 0.0, "HSE06-D3(BJ)": -0.01, "rev-vdW-DF2": 0.01, "RPBE": 0.0, "ωB97M-V": 0.0}, {"member": "(111)B-2×2", "r²SCAN+rVV10": 0.02, "HSE06-D3(BJ)": 0.01, "rev-vdW-DF2": 0.02, "RPBE": 0.01, "ωB97M-V": 0.03}], "agreement": {"margin": 0.03, "all methods but RPBE": {"on_each_member's_sign": {"agree": 1, "disagree": 0, "too_close_to_tell": 2}, "on_each_pair's_order": {"agree": 2, "disagree": 0, "too_close_to_tell": 1}}, "all methods": {"on_each_member's_sign": {"agree": 1, "disagree": 0, "too_close_to_tell": 2}, "on_each_pair's_order": {"agree": 2, "disagree": 0, "too_close_to_tell": 1}}, "HSE06-D3(BJ) against r²SCAN+rVV10": {"on_each_member's_sign": {"agree": 1, "disagree": 0, "too_close_to_tell": 2}, "on_each_pair's_order": {"agree": 2, "disagree": 0, "too_close_to_tell": 1}, "mean_difference": -0.01, "mean_absolute_difference_as_percent_of_the_mean_size": 33.3, "mean_absolute_difference_in_changes_between_members_as_percent_of_their_mean_size": 0.0}, "rev-vdW-DF2 against r²SCAN+rVV10": {"on_each_member's_sign": {"agree": 1, "disagree": 0, "too_close_to_tell": 2}, "on_each_pair's_order": {"agree": 2, "disagree": 0, "too_close_to_tell": 1}, "mean_difference": 0.00333, "mean_absolute_difference_as_percent_of_the_mean_size": 11.1, "mean_absolute_difference_in_changes_between_members_as_percent_of_their_mean_size": 11.1}, "ωB97M-V against r²SCAN+rVV10": {"on_each_member's_sign": {"agree": 0, "disagree": 0, "too_close_to_tell": 2}, "on_each_pair's_order": {"agree": 0, "disagree": 0, "too_close_to_tell": 1}, "mean_difference": 0.005, "mean_absolute_difference_as_percent_of_the_mean_size": null, "mean_absolute_difference_in_changes_between_members_as_percent_of_their_mean_size": null}, "RPBE against r²SCAN+rVV10": {"on_each_member's_sign": {"agree": 1, "disagree": 0, "too_close_to_tell": 2}, "on_each_pair's_order": {"agree": 2, "disagree": 0, "too_close_to_tell": 1}, "mean_difference": 0.0, "mean_absolute_difference_as_percent_of_the_mean_size": 22.2, "mean_absolute_difference_in_changes_between_members_as_percent_of_their_mean_size": 22.2}}}]}